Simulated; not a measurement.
{"formula": "Cu2SnF8", "space_group": "C2/m", "property": "relaxed structure and formation energy", "method": {"name": "r²SCAN", "program": "dft", "known_error": "On oxides and halides in our tests, it missed measured formation enthalpies by 0.07 eV per atom and volumes by 1% on average. Its competing phases and elements may have used any of our builds. Put on one zero, their energies agreed within 0.13 meV per atom in nine of ten, but about one magnetic run in fifty ended in another state."}, "notes": ["A learned potential took the relaxation's first steps, and DFT finished it. No distortion of lower symmetry was looked for, except any that an order of spins or orbitals brings, so the crystal may be unstable against one.", "The values with spin–orbit coupling rest on a further run, with no atom moved and the spins started along c. All the others leave it out.", "The hull is built from a list of measured and predicted phases of these elements, in the same method. Most of those were relaxed by a learned potential and then loosely by DFT, which in a few left the potential's cell as it was.", "In our tests the cohesive energies of 22 transition metals missed by 0.4 eV per atom on average, and a compound carries its elements' errors in proportion.", "A label such as F1 counts that element's sites, in the structure's order.", "The formation energy is relative to fcc Cu, grey Sn and F₂ molecules.", "Our list of phases has no other structure of this formula, so none was compared.", "Its gap is called direct or indirect in the zone of the magnetic cell, which is twice as large as the crystal's primitive cell and folds its bands.", "r²SCAN can choose the wrong magnetic order, or give one to a crystal that really has none."], "caution": "Some of these results are doubtful; see the notes after them.", "structure": {"cell": {"a": 8.856, "b": 6.785, "c": 4.556, "beta": 92.6}, "sites": [["Cu", "4i", 0.3836, 0, 0.7397], ["Sn", "2a", 0, 0, 0], ["F", "4i", 0.1692, 0, 0.7283], ["F", "4i", 0.4079, 0, 0.2524], ["F", "8j", 0.1105, 0.2051, 0.2284]], "relaxed_in": "r²SCAN", "before_relaxation": {"source": "a calculated one from the Alexandria database", "space_group": "C2/m", "cell": {"a": 9.086, "b": 6.877, "c": 4.625, "beta": 91.29}, "sites": [["Cu", "4i", 0.3845, 0, 0.7452], ["Sn", "2a", 0, 0, 0], ["F", "4i", 0.172, 0, 0.7308], ["F", "4i", 0.4088, 0, 0.2548], ["F", "8j", 0.1076, 0.205, 0.2292]]}}, "values": {"formation_energy_eV_per_atom": -2.179, "energy_above_hull_meV_per_atom": 49, "cohesive_energy_eV_per_atom": 3.82, "band_gap_eV": 0.93, "gap_is_direct": false, "least_direct_gap_eV": 1.25, "density_g_per_cm3": 4.83, "volume_Å3_per_atom": 12.43, "magnetic_order": "antiferromagnetic", "kind_of_order_is_decided_in_this_method": true, "net_moment_μB_per_formula_unit": 0.0, "formation_energy_with_spin_orbit_eV_per_atom": -2.177, "band_gap_with_spin_orbit_eV": 0.92, "dimensions_of_bonding": 3, "is_polar": false, "nearest_neighbours_Å": {"Cu–F": 1.85, "Sn–F": 1.97}, "neighbours": {"Cu": "6 F at 1.85 to 2.34 Å [CuF₆ octahedron, uneven bonds, angles 83 to 97°]", "Sn": "6 F (4 at 1.97 and 2 at 1.99 Å) [SnF₆ octahedron]", "F1": "1 Cu at 1.90 Å and 1 Sn at 1.99 Å (Cu–F–Sn 140°)", "F2": "3 Cu (1 at 1.85, 1 at 2.24 and 1 at 2.34 Å)", "F3": "1 Sn at 1.97 Å and 1 Cu at 2.01 Å (Sn–F–Cu 139°)"}, "shortest_distances_of_other_pairs_Å": {"Cu–Cu": 3.07, "Cu–Sn": 3.65}, "lowest_mixture_of_other_formulas": [{"formula": "CuSnF6", "space_group": "P-1", "share_of_atoms": 0.727, "formation_energy_eV_per_atom": -2.376, "structure_is_from": "the Materials Project"}, {"formula": "CuF2", "space_group": "P2_1/c", "share_of_atoms": 0.273, "formation_energy_eV_per_atom": -1.833, "structure_is_from": "the Materials Project"}], "energy_above_that_mixture_meV_per_atom": 49}, "notes_on_the_results": {"notes": ["Through its 6 F, Cu shares edges with 2 Cu, and corners with 2 Cu (Cu–F–Cu 169°) and 3 Sn. Through its 6 F, Sn shares corners with 6 Cu.", "Without a U, the gap in r²SCAN of a compound with moments on an open d shell can be several times too narrow."]}, "run_times": {"relaxation_and_ground_state": ["The learned potential PET-MAD, first guess at the structure, which DFT may not use (11 atoms): 13 s on 4 vCPUs (AMD EPYC).", "r²SCAN single point, 6 runs (11 atoms): from 8 s (147 k-points, light settings) to 17 s (180 k-points, spin-polarised, light settings) on 4 vCPUs (AMD EPYC), summing to 80 s.", "r²SCAN single point, 14 runs (spin-polarised): from 5 s (22 atoms, 60 k-points, light settings) to 13 s (11 atoms, 288 k-points) on 16 vCPUs (AMD EPYC), summing to 2.4 min.", "r²SCAN relaxation (11 atoms, 147 k-points, spin-polarised, 6 steps): 12 s on 16 vCPUs (AMD EPYC).", "r²SCAN single point with band energies, 4 runs (22 atoms, spin-polarised): from 16 s (54 k-points, bands at 12 k-points) to 41 s (144 k-points, bands at 154 k-points) on 16 vCPUs, summing to 2.1 min.", "r²SCAN+SOC single point with band energies (22 atoms, 54 k-points, bands at 12 k-points): 2.2 min on 16 vCPUs (AMD EPYC).", "Together these used 1.9 vCPU-hours."]}}